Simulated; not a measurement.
{"formula": "TeO2", "space_group": "P4_12_12", "property": "relaxed structure and ground state", "method": {"name": "PBE", "program": "VASP 6.6.1", "in_general": "The crystal is relaxed with density functional theory in VASP, a plane-wave PAW code, using PBE, a GGA functional, with spin. DFT starts from a learned potential's guess (PET-MAD or PET-OMat) where that lies near the starting structure, and from the starting structure too where the guess goes far. A few collinear magnetic orders are tried wherever a moment survives, and the relaxation keeps the starting symmetry unless such an order lowers it. All this is at 0 K, for perfectly ordered crystals, without zero-point energy, spin–orbit coupling, a Hubbard U or long-range dispersion forces. VASP gives the energies, forces and stresses, and our own optimiser moves the atoms and the cell, with the stress corrected for the finite cutoff."}, "structure": {"cell": {"a": 4.988, "c": 7.646}, "sites": [["Te", "4a", 0.0339, 0.0339, 0], ["O", "8b", 0.1457, 0.256, 0.1897]], "relaxed_in": "PBE", "starting_structure": "a measured one from the Crystallography Open Database", "before_relaxation": {"space_group": "P4_12_12", "cell": {"a": 4.808, "c": 7.612}, "sites": [["Te", "4a", 0.0268, 0.0268, 0], ["O", "8b", 0.1386, 0.2576, 0.1862]]}}, "values": {"volume_Å3_per_atom": 15.85, "density_g_per_cm3": 5.57, "formation_energy_eV_per_atom": -0.992, "band_gap_eV": 2.8, "least_direct_gap_eV": 2.88, "magnetic_order": "none"}, "measured": ["Measured at an unlisted temperature: a = 4.808 Å and c = 7.612 Å (Journal of Physics C 21, 4611, 1988; COD 1530871). The relaxed volume is 8.1% larger. In the measured cell, the relaxed fractional coordinates put every atom within 0.05 Å of its measured place."], "notes_on_the_results": {"notes": ["Relaxed TeO₂: space group P4_12_12, 12 atoms in the primitive cell, 15.85 Å³ per atom, 5.57 g/cm³", "Neighbours: Te has 4 O (2 at 1.91 and 2 at 2.17 Å, the nearest two 104° apart). O has 2 Te at 1.91 and 2.17 Å (139° apart).", "Formation energy: −0.992 eV per atom, from trigonal Te (space group P3_121) and O₂ molecules.", "Magnetism: no moments survive from a start with parallel spins.", "Band gap (PBE): 2.80 eV, indirect, from a point near k = (0.26, 0.02, 0.06) to a point near k = (0.26, 0.26, 0). The least direct gap is 2.88 eV, at a point near k = (0.24, 0.24, 0). Here k is in the reciprocal axes of the conventional cell."]}, "run_times": {"this_calculation": ["VASP, PBE single point, 2 runs (12 atoms): 16 s (100 k-points) and 19 s (36 k-points, spin-polarised, light settings) on 16 vCPUs (AMD EPYC).", "The learned potential PET-OMat, finite-difference Hessian to precondition DFT's relaxation (12 atoms): 8 s on 4 vCPUs (AMD EPYC).", "VASP, PBE relaxation (12 atoms, 36 k-points, 5 steps): 45 s on 16 vCPUs (AMD EPYC).", "VASP, PBE single point with band energies (12 atoms, 75 k-points, bands at 111 k-points): 92 s on 16 vCPUs (AMD EPYC).", "Together these used 46 vCPU-minutes."]}}